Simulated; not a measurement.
{"formula": "NiRh2Zn4", "space_group": "I4/mmm", "property": "electric field gradients and quadrupole couplings", "method": {"name": "r²SCAN", "program": "our DFT code", "known_error": "In our tests on 74 crystals, 83 quadrupole couplings of various elements lay typically 10% from the measured ones, and within 25% four times in five, though small ones can be far off."}, "notes": ["The gradients are for atoms at rest. Vzz is the tensor's principal value of largest size. A coupling is the size of eQVzz/h, for the isotope's tabulated quadrupole moment Q (Stone, IAEA, INDC(NDS)-0833, 2021).", "The gradient at Ni is less sure than the known error says. In our repeats of gradients over 0.3 × 10²¹ V/m² that passed our other checks, our DFT code's and VASP's sizes differed by over a quarter at 17 of 48 sites of Ni and 12 of 44 of Ir, against 4% of all others."], "caution": "Some of these results are doubtful; see the notes after them.", "values": {"sites": {"Ni": {"Vzz_1e21_V_per_m2": 0.06, "asymmetry": 0.0, "isotope": "61Ni", "quadrupole_coupling_size_MHz": 0.227, "highest_NQR_line_MHz": 0.113}, "Rh": {"Vzz_1e21_V_per_m2": -3.06, "asymmetry": 0.96}, "Zn": {"Vzz_1e21_V_per_m2": 8.05, "asymmetry": 0.36, "Vzz_axis": "at 62° to its shortest bond (to Ni)", "isotope": "67Zn", "quadrupole_coupling_size_MHz": 23.8, "highest_NQR_line_MHz": 6.96}}}, "structure": {"cell": {"a": 5.739, "c": 6.009}, "sites": [["Ni", "2a", 0, 0, 0], ["Rh", "4c", 0, 0.5, 0], ["Zn", "8f", 0.25, 0.25, 0.25]], "relaxed_in": "r²SCAN", "starting_structure": "a calculated one from the Alexandria database"}, "ground_state": {"method": "r²SCAN", "program": "our DFT code", "energy_above_hull_meV_per_atom": 30, "magnetic_order": "none"}, "notes_on_the_results": {"notes": ["At Ni and Rh, a coarser mesh of k-points may change the gradient by up to a quarter, or by 0.04 × 10²¹ V/m² where it is small.", "Where the asymmetry is near 1, Vzz's sign and axis say little."]}, "run_times": {"this_property": ["Our DFT code, r²SCAN single point with electric field gradients (7 atoms, 16×16×16 k-mesh): 10 s on 16 vCPUs (AMD EPYC).", "Our DFT code, r²SCAN single point with electric field gradients (7 atoms, 1,944 k-points): 16 s on 4 vCPUs (AMD EPYC).", "Together these used 3.7 vCPU-minutes."]}}